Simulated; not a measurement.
{"formula": "Sc3InO", "space_group": "Cmcm", "property": "orbital make-up of the electronic states", "method": {"name": "r²SCAN, with Löwdin's projections of the states", "program": "our DFT code", "known_error": "In our tests on 61 crystals, our DFT code and VASP agreed within 0.05 eV on a centre and 1 point on a share nine times in ten, but another choice of orbitals often changes a share by 10 to 60% of itself, and typically moves a centre by 0.1 eV, or by 0.3 for an early metal's d and 0.7 for a metal's p."}, "notes": ["Our DFT code projects the states on free atoms' orbitals, made orthogonal by Löwdin's method, and our own script averages over energy, so counts and shares are approximate.", "A shell's centre is the mean energy of the middle 80% of its filled states, over all its element's atoms, and its marks are the means around their 10% and 90% points. Its count includes its share of the bonds, so a formally empty shell has one too.", "What a shell has below the lowest energy that is counted, as in the 2s bands of N, O and F, is left out, so its count can be short.", "Energies are from the Fermi level, and states are counted down to −12 eV, or −17 for In 5s. A shell may have gaps between its marks, so its centre is a mean and needn't be a level. Weight in a distant band can pull a mark far out, and the centre too.", "Densities of states are of both spins, and are converged to about 5%, except beside narrow peaks and in dips. Those at the Fermi level are averaged over about 0.1 eV, so beside a steep edge they take in its tail.", "The rest of the states lies in shells that aren't named, such as most elements' outer s, or in no orbital, as between the atoms. Most metals' empty p shells aren't projected on, so their neighbours' counts and shares take in part of that weight.", "The d shell of Sc is wide enough to take in part of the neighbours' states, so its weight in the filled states and at the Fermi level can be too high.", "These states are calculated without spin–orbit coupling, which would split In 5p."], "values": {"filled_shells": {"Sc 3d": {"electrons_per_atom": 1.7, "centre_eV": -1.7, "lower_mark_eV": -6.3, "upper_mark_eV": -0.2}, "In 5s": {"electrons_per_atom": 1.3, "centre_eV": -5.68, "lower_mark_eV": -7.1, "upper_mark_eV": -3.9}, "In 5p": {"electrons_per_atom": 2.8, "centre_eV": -1.63, "lower_mark_eV": -3.8, "upper_mark_eV": -0.5}, "O 2p": {"electrons_per_atom": 4.9, "centre_eV": -6.35, "lower_mark_eV": -6.9, "upper_mark_eV": -5.1}}, "states_at_the_fermi_level_per_eV_per_atom": 0.38, "mean_states_per_eV_per_atom_in_ranges_from_the_fermi_level": {"−1.5 to 0 eV": 0.68, "−0.3 to 0 eV": 0.57, "0 to 0.3 eV": 0.36, "0 to 1.5 eV": 0.7}, "shares_at_the_fermi_level_percent": {"Sc 3d": 83, "In 5p": 11, "O 2p": 1, "the rest": 5}, "states_at_the_fermi_level_per_eV_per_atom_of_its_element": {"Sc 3d": 0.53, "In 5s": 0.005, "In 5p": 0.21, "O 2p": 0.025}}, "structure": {"cell": {"a": 6.074, "b": 10.273, "c": 6.01}, "sites": [["Sc", "4c", 0, 0.2466, 0.25], ["Sc", "8e", 0.2545, 0, 0], ["In", "4c", 0, 0.7642, 0.25], ["O", "4c", 0, 0.4475, 0.25]], "relaxed_in": "r²SCAN", "starting_structure": "a calculated one from the Alexandria database"}, "ground_state": {"method": "r²SCAN", "program": "our DFT code", "energy_above_hull_meV_per_atom": 71, "magnetic_order": "none"}, "notes_on_the_results": {"notes": ["Within 1.5 eV of the Fermi level the density of states, per eV and atom and averaged over about 0.1 eV, is highest (1.35) at −0.45 eV. It stays above half of that from −0.62 to −0.23 eV. Within 1.5 eV of the Fermi level it is lowest (0.34) at +0.30 eV.", "The remaining notes are on the crystal's structure and ground state.", "The crystal lies 71 meV per atom above another structure of this formula, one from OQMD in space group Pm-3m."]}, "run_times": {"this_property": ["Our DFT code, r²SCAN single point with density of states (10 atoms, 294 k-points, 1,859-point k-mesh for the density of states): 20 s on 16 vCPUs (AMD EPYC)."]}}